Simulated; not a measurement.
{"formula": "Y5Zn2Te2", "space_group": "Cmce", "property": "orbital make-up of the electronic states", "method": {"name": "r²SCAN+rVV10, with Löwdin's projections of the states", "program": "our DFT code", "known_error": "In our tests on 61 crystals, our DFT code and VASP agreed within 0.05 eV on a centre and 1 point on a share nine times in ten, but another choice of orbitals often changes a share by 10 to 60% of itself, and typically moves a centre by 0.1 eV, or by 0.3 for an early metal's d and 0.7 for a metal's p."}, "notes": ["Our DFT code projects the states on free atoms' orbitals, made orthogonal by Löwdin's method, and our own script averages over energy, so counts and shares are approximate.", "A shell's centre is the mean energy of the middle 80% of its filled states, over all its element's atoms, and its marks are the means around their 10% and 90% points. Its count includes its share of the bonds, so a formally empty shell has one too.", "In our tests against measurement (in arXiv:1505.05245 and arXiv:2007.11150), r²SCAN put the d states of Zn and Cd 1.6 to 3.2 eV too high.", "Energies are from the Fermi level, and states are counted down to −17 eV. A shell may have gaps between its marks, so its centre is a mean and needn't be a level. Weight in a distant band can pull a mark far out, and the centre too.", "Densities of states are of both spins, and are converged to about 5%, except beside narrow peaks and in dips. Those at the Fermi level are averaged over about 0.1 eV, so beside a steep edge they take in its tail.", "The rest of the states lies in shells that aren't named, such as most elements' outer s, or in no orbital, as between the atoms. Most metals' empty p shells aren't projected on, so their neighbours' counts and shares take in part of that weight.", "The d shell of Y is wide enough to take in part of the neighbours' states, so its weight in the filled states and at the Fermi level can be too high.", "These states are calculated without spin–orbit coupling, which would split Te 5p."], "caution": "The crystal's structure or ground state is in some doubt; see the notes after the results.", "structure": {"cell": {"a": 15.362, "b": 7.895, "c": 7.841}, "sites": [["Y", "4a", 0, 0, 0], ["Y", "16g", 0.1266, 0.1672, 0.3345], ["Zn", "8f", 0, 0.1254, 0.6235], ["Te", "8d", 0.2054, 0, 0]], "relaxed_in": "r²SCAN+rVV10", "starting_structure": "a calculated one from the Alexandria database"}, "values": {"filled_shells": {"Y 4d": {"electrons_per_atom": 2.3, "centre_eV": -1.91, "lower_mark_eV": -5.8, "upper_mark_eV": -0.3}, "Zn 3d": {"electrons_per_atom": 9.9, "centre_eV": -6.96, "lower_mark_eV": -7.1, "upper_mark_eV": -6.8}, "Te 5s": {"electrons_per_atom": 1.6, "centre_eV": -12.58, "lower_mark_eV": -12.9, "upper_mark_eV": -11.6}, "Te 5p": {"electrons_per_atom": 4.5, "centre_eV": -4.28, "lower_mark_eV": -5.3, "upper_mark_eV": -3.0}}, "states_at_the_fermi_level_per_eV_per_atom": 0.63, "mean_states_per_eV_per_atom_in_ranges_from_the_fermi_level": {"−1.5 to 0 eV": 0.66, "−0.3 to 0 eV": 0.48, "0 to 0.3 eV": 1.0, "0 to 1.5 eV": 0.79}, "shares_at_the_fermi_level_percent": {"Y 4d": 85, "Te 5p": 1, "Zn 3d": 1, "the rest": 12}, "states_at_the_fermi_level_per_eV_per_atom_of_its_element": {"Y 4d": 0.96, "Zn 3d": 0.021, "Te 5s": 0.012, "Te 5p": 0.038}}, "ground_state": {"method": "r²SCAN+rVV10", "program": "our DFT code", "energy_above_hull_meV_per_atom": 6, "magnetic_order": "ferromagnetic", "kind_of_order_is_decided_in_this_method": false}, "notes_on_the_results": {"notes": ["Within 1.5 eV of the Fermi level the density of states, per eV and atom and averaged over about 0.1 eV, is highest (1.17) at −0.60 eV. It stays above half of that from −0.83 to −0.28 eV. Within 1.5 eV of the Fermi level it is lowest (0.34) at −1.10 eV.", "The remaining notes are on the crystal's structure and ground state.", "The crystal lies 6 meV per atom above another structure of this formula, one built by analogy with a form of Y₅Fe₂Te₂, in space group Cmcm.", "The magnetic order is undecided, since the lowest states are too close to rank with confidence. DFT often gives a metal weak moments that the real one lacks, so this one's may not be real."]}, "run_times": {"this_property": ["Our DFT code, r²SCAN+rVV10 single point with density of states (18 atoms, 5×5×5 k-mesh, 900-point k-mesh for the density of states, spin-polarised): 2.5 min on 16 vCPUs (AMD EPYC)."]}}